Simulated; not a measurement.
{"formula": "InIBr4", "space_group": "C2/c", "property": "refractive index and optical absorption", "method": {"name": "r²SCAN+rVV10 by independent particles, moved to HSE06's gap, without excitons, local fields, phonons or spin–orbit coupling", "program": "dft", "known_error": "In our tests on 54 crystals with direct gaps over 1.2 eV, it missed the refractive index measured below the gap by 3% on average, while Abbe numbers were about a quarter too high, and absorption near the edge was often only half the measured."}, "notes": ["Local fields would lower the index and the absorption most for light polarised perpendicular to its layers. In our tests on four layered semiconductors, that index less the one within the layers was 0.2 to 0.6 too high, so a large birefringence may be half the real one, and a small one many times too small or of the wrong sign. If p, d or f levels of I form a band edge, spin–orbit coupling mixes them, which can brighten a weak or forbidden transition, though not one that parity forbids, and can shrink the spread between polarisations.", "The onsets share the error of HSE06's gap. In our tests on 31 oxides and halides of Zn, Cd, Ga, In, Ge, Sn or Sb, HSE06's gap was nearly always narrower than the measured one, by 0.55 eV on average.", "Coordinates of k are in the reciprocal axes of the conventional cell.", "The remaining notes are on the crystal's structure and ground state.", "The gap of a halide in r²SCAN+rVV10 is typically 25 to 35% too narrow, by our tests.", "With spin–orbit coupling a gap in r²SCAN+rVV10 is usually too narrow, so it needn't be nearer the real one than the gap without."], "caution": "Some of these results are doubtful; see the notes after them.", "values": {"refractive_index_at_long_wavelengths": 2.01, "electronic_permittivity": 4.04, "refractive_index_at_589_nm": 2.13, "refractive_index_at_589_nm_by_polarisation": {"along b": 1.86, "at 11° from c": 1.87, "at 18° from a": 2.58}, "birefringence_at_long_wavelengths": 0.568, "birefringence_at_589_nm": 0.724, "abbe_number": 10, "onset_of_direct_absorption_at_1_per_μm_eV": 3.18, "onset_above_band_gap_eV": 0.21, "onset_of_direct_absorption_at_10_per_μm_eV": 3.3, "direct_absorption_at_589_nm_per_μm": 0, "efficiency_of_an_ideal_solar_cell_0.5_μm_thick_by_direct_absorption_percent": 2.7}, "structure": {"cell": {"a": 8.067, "b": 17.681, "c": 6.705, "beta": 97.66}, "sites": [["In", "4e", 0, 0.0524, 0.25], ["I", "4e", 0, 0.6559, 0.25], ["Br", "8f", 0.1718, 0.165, 0.1002], ["Br", "8f", 0.199, 0.0507, 0.6044]], "relaxed_in": "r²SCAN+rVV10", "starting_structure": "a calculated one from the Alexandria database"}, "ground_state": {"method": "r²SCAN+rVV10", "program": "dft", "energy_above_hull_meV_per_atom": 56, "magnetic_order": "none"}, "notes_on_the_results": {"notes": ["Every transition is moved up by 0.71 eV, which makes the least direct gap 3.15 eV, as in HSE06. The band gap in HSE06 is 2.97 eV, and without phonons nothing is absorbed between the two.", "The transition across r²SCAN+rVV10's least direct gap, at a point near k = (0.5, 0.06, 0.43), is forbidden or nearly so: its Kane energy 2|p|²/m is under 0.01 eV. The first transition at that point whose mean Kane energy is 1 eV or more lies 1.07 eV higher.", "Some polarisation reaches 1 per μm at 3.17 eV, and at 3.29 eV all of them do, a spread of 0.12 eV. The first polarisation lies nearly perpendicular to the bc plane and the last along b, 90° apart.", "Up to 10 eV, the mean ε₂, smoothed by 0.1 eV, has peaks of 2.2 at 3.5 eV, 7.3 at 4.5 eV and 4.0 at 8.3 eV.", "Sunlight (AM1.5G) offers 2.0 mA/cm² above the band gap of 2.97 eV, of which a film 500 nm thick on a mirror, with no reflection at its front, absorbs 1.1 by direct transitions. With only the radiative loss of a perfect absorber with that gap, a film's efficiency would be 2.7%.", "Spin–orbit coupling, which is left out, narrows the least direct gap by 0.14 eV, and may move the onsets by as much."]}, "run_times": {"this_property": ["HSE06 single point with band energies (12 atoms, 24 k-points, bands at 7 k-points): 40 s on 16 vCPUs (Intel Xeon).", "r²SCAN+rVV10 single point with independent-particle optics (12 atoms, 45 k-points, 138 bands, k·p interpolation between the k-points): 92 s on 4 vCPUs (Intel Xeon).", "r²SCAN+rVV10 single point with independent-particle optics (12 atoms, 45 k-points, 1 k-point for the optics, 27 empty bands): 48 s on 4 vCPUs (Intel Xeon).", "Together these used 20 vCPU-minutes."]}}